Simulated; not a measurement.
{"formula": "Tl2Hf(BO3)2", "space_group": "R-3m", "property": "relaxed structure and formation energy", "method": {"name": "r²SCAN+rVV10", "program": "our DFT code", "known_error": "On layered crystals in our tests, it missed measured formation enthalpies by 0.08 eV per atom and volumes by 1.9% on average. Its competing phases and elements may have used any of our builds. Put on one zero, their energies agreed within 0.13 meV per atom in nine of ten, but about one magnetic run in fifty ended in another state."}, "notes": ["A learned potential took the relaxation's first steps, and DFT finished it. No distortion of lower symmetry was looked for, except any that an order of spins or orbitals brings, so the crystal may be unstable against one.", "The values with spin–orbit coupling rest on a further run, with no atom moved. All the others leave it out. In our tests on six compounds, our DFT code and VASP differed by 0.01 eV per atom on average in the coupling's effect on the formation energy.", "The hull is built from a list of measured and predicted phases of these elements, in the same method. Most of those were relaxed by a learned potential and then loosely by DFT, which in a few left the potential's cell as it was.", "In our tests the cohesive energies of 22 transition metals missed by 0.4 eV per atom on average, and a compound carries its elements' errors in proportion.", "Without spin–orbit coupling, which lowers free atoms of Tl, Pb, Bi and Po, the cohesive energy is too high.", "Our list of phases has no other structure of this formula, so none was compared.", "The gap in r²SCAN+rVV10 is typically 20 to 30% too narrow, by our tests.", "With spin–orbit coupling a gap in r²SCAN+rVV10 is usually too narrow, so it needn't be nearer the real one than the gap without."], "values": {"formation_energy_eV_per_atom": -2.502, "energy_above_hull_meV_per_atom": 0, "cohesive_energy_eV_per_atom": 6.24, "band_gap_eV": 3.97, "gap_is_direct": false, "least_direct_gap_eV": 4.06, "density_g_per_cm3": 7.67, "volume_Å3_per_atom": 13.87, "magnetic_order": "none", "formation_energy_with_spin_orbit_eV_per_atom": -2.469, "band_gap_with_spin_orbit_eV": 3.72, "least_direct_gap_with_spin_orbit_eV": 3.75, "dimensions_of_bonding": 3, "is_polar": false, "nearest_neighbours_Å": {"B–O": 1.37, "Hf–O": 2.07, "Tl–O": 2.87}, "neighbours": {"Tl": "9 O (6 at 2.87 and 3 at 3.25 Å) and 3 Tl at 3.48 Å [3 more O at 3.79 Å]", "Hf": "6 O at 2.07 Å [HfO₆ octahedron]", "B": "3 O at 1.37 Å", "O": "1 B at 1.37 Å, 1 Hf at 2.07 Å (B–O–Hf 143°) and 3 Tl (2 at 2.87 and 1 at 3.25 Å)"}, "shortest_distances_of_other_pairs_Å": {"Tl–B": 3.25, "Tl–Hf": 3.83}, "lowest_mixture_of_other_formulas": [{"formula": "TlBO2", "space_group": "P4_1", "share_of_atoms": 0.727, "formation_energy_eV_per_atom": -1.983, "structure_is_from": "the Materials Project"}, {"formula": "HfO2", "space_group": "P2_1/c", "share_of_atoms": 0.273, "formation_energy_eV_per_atom": -3.864, "structure_is_from": "the Materials Project"}], "energy_above_that_mixture_meV_per_atom": -6}, "structure": {"cell": {"a": 5.283, "c": 18.94}, "sites": [["Tl", "6c", 0, 0, 0.211], ["Hf", "3a", 0, 0, 0], ["B", "6c", 0, 0, 0.3964], ["O", "18h", 0.1501, 0.8499, 0.6026]], "relaxed_in": "r²SCAN+rVV10", "before_relaxation": {"source": "a calculated one, made by putting other elements into a structure from the Materials Project or the Crystallography Open Database and relaxing it with the learned potential PET-OMat", "space_group": "R-3m", "cell": {"a": 5.315, "c": 20.594}, "sites": [["Tl", "6c", 0, 0, 0.2176], ["Hf", "3a", 0, 0, 0], ["B", "6c", 0, 0, 0.3914], ["O", "18h", 0.1503, 0.8497, 0.6075]]}}, "notes_on_the_results": {"notes": ["Through its 9 O, Tl shares faces with 3 Tl and 1 Hf, edges with 3 Hf and 3 B, and corners with 6 Tl and 3 B. Through its 6 O, Hf shares faces with 2 Tl, edges with 6 Tl, and corners with 6 B. Through its 3 O, B shares edges with 3 Tl, and corners with 3 Tl and 3 Hf.", "The crystal's strongest bonds, judged by their lengths, formed layers before its relaxation, and now form a three-dimensional network. A bond that joins them, Tl–O, has shortened from 3.67 to 3.25 Å.", "The formation energy is relative to hcp Tl, hcp Hf, α-rhombohedral B and O₂ molecules.", "The relaxed crystal is itself among the listed phases, one from our own calculations.", "No moments survive from a start with parallel spins.", "The band gap is indirect, from Γ to a point near k = (0, 0.38, 1.08). The least direct gap lies at the zone-boundary point k = (0, 0.5, 1). Here k is in the reciprocal axes of the conventional cell."]}, "run_times": {"relaxation_and_ground_state": ["Our DFT code, r²SCAN+rVV10 single point, 2 runs (11 atoms): 8 s (108 k-points, spin-polarised) and 8 s (50 k-points) on 4 vCPUs (AMD EPYC).", "Our DFT code, r²SCAN+rVV10 relaxation (11 atoms, 108 k-points, 8 steps): 19 s on 4 vCPUs (Intel Xeon).", "Our DFT code, r²SCAN+rVV10 relaxation (11 atoms, 245 k-points, 2 steps): 4 s on 16 vCPUs (AMD EPYC).", "Our DFT code, r²SCAN+rVV10 single point with band energies, 4 runs (11 atoms, 108 k-points): from 8 s (bands at 12 k-points) to 12 s (bands at 43 k-points) on 4 vCPUs, summing to 38 s.", "Our DFT code, r²SCAN+rVV10+SOC single point with band energies, 2 runs (11 atoms, 50 k-points): 7 s (with a search for the band edges over many further k-points) and 8 s (bands at 9 k-points) on 16 vCPUs (AMD EPYC).", "Together these used 9.9 vCPU-minutes."]}}